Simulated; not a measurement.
{"formula": "CaCu2S2", "space_group": "P-3m1", "property": "point defect", "of": {"defect": "N on S's site"}, "method": {"name": "HSE06 supercell at one k-point, with the atoms held where r²SCAN left them after a search in PBEsol, and corrected for its size", "program": "VASP 6.6.1, with our DFT code for the band gap and the permittivities, and pydefect 0.10.1 for the correction", "known_error": "Only two deep acceptors' levels were checked, which were 0.06 and 0.13 eV deeper than measured."}, "notes": ["Charges from +1 to −1 were calculated, in a supercell of 60 atoms whose images lie 10.1 Å apart. There, at one mean-value k-point, away from Γ, VASP relaxed eight defect structures with PBEsol, and then, with r²SCAN, the best at each charge that the defect held. A relaxation stops, often at its first step in the second functional, once it is predicted to gain under 4 meV more in the first or 8 meV in the second, and that gain is counted. One that runs out of steps may have up to 50 meV left. The size correction (after Kumagai and Oba) uses a static permittivity of 12.3 to 13.0 by axis.", "Only the nearest neighbours are listed, so longer bonds may be left out.", "The remaining notes are on the crystal's structure and ground state.", "r²SCAN puts Cu's and Ag's filled d levels too high, so such a compound's gap is typically 0.6 to 1.1 eV too narrow, and can close."], "caution": "Some of these results are doubtful; see the notes after them.", "structure": {"cell": {"a": 3.894, "c": 6.506}, "sites": [["Ca", "1a", 0, 0, 0], ["Cu", "2d", "1/3", "2/3", 0.3744], ["S", "2d", "1/3", "2/3", 0.7412]], "relaxed_in": "r²SCAN", "starting_structure": "a measured one from the Crystallography Open Database"}, "values": {"host_band_gap_eV": 2.42, "stable_charges": [0, -1], "transition_levels": [{"charges": "0/-1", "above_valence_band_eV": null, "below_conduction_band_eV": null}]}, "ground_state": {"method": "r²SCAN", "program": "our DFT code", "energy_above_hull_meV_per_atom": 17, "magnetic_order": "none"}, "notes_on_the_results": {"notes": ["VASP then ran HSE06 on two of the defect's structures and on the perfect cell, with the atoms held. Those are the states that were stable in r²SCAN or might become so, and the hybrid hasn't tested any other charge. The valence-band top is the perfect cell's highest level, moved by r²SCAN's step from its k-point to the true top, and the gap of 2.4 eV is HSE06's by our DFT code.", "A carrier is widely spread in the hybrid. In so small a cell its exchange with itself and the size correction then make its level too deep, so that isn't settled. In our tests such acceptors came out 0.15 to 0.35 eV deeper than measured.", "As the Fermi level rises through the gap, the defect's charge goes from 0 to −1. (0/−1) isn't settled, and came out 0.15 eV above the valence-band top and 2.27 eV below the conduction-band bottom. No positive state was found to be stable in the gap.", "Counting from the valence-band top, the study from r²SCAN's energies, in the same gap, has (0/−1) shallow, about 0.065 eV from the valence-band top by a hydrogen-like model.", "At a charge of −1, it has 3 Cu at 1.98 Å and 3 Ca at 2.43 Å, where S had 4 Cu at 2.37 Å and 3 Ca at 2.81 Å (of which 1 Cu is now 3.15 Å away), and lies 0.4 Å off the site, and 3 Cu atoms have moved 0.7 Å towards the defect's site. At a charge of 0, with one unpaired electron and 31% of the atoms' spin on three Cu and one N, it has 3 Cu at 1.97 Å and 3 Ca at 2.43 Å, where S had 4 Cu at 2.37 Å and 3 Ca at 2.81 Å (of which 1 Cu is now 3.15 Å away), and lies 0.4 Å off the site, and 3 Cu atoms have moved 0.7 Å towards the defect's site.", "At a charge of 0 a carrier has a wide orbital, which in so small a cell gains up to 0.13 eV too much by exchange with itself, so it may be bound that much less.", "HSE06 often makes so wide a gap too narrow, by a few tenths of an eV or, in the widest, by over 2 eV, so levels may lie further from one edge or both than is given, and one just inside the true gap may be missed.", "The remaining notes are on the crystal's structure and ground state.", "Only estimates put some other structures of this formula higher, so one may still be lower. They rest partly on a stored DFT result in our DFT code's r²SCAN+rVV10, shifted by a fit to the scale of our DFT code's r²SCAN, and partly on a structure that a learned potential relaxed, and DFT didn't."]}, "run_times": {"this_property": ["Our DFT code, r²SCAN single point (5 atoms, 144 k-points): 5 s on 4 vCPUs (AMD EPYC).", "Our DFT code, HSE06 single point with band energies (5 atoms, 144 k-points, bands at 2 k-points): 21 s on 16 vCPUs (AMD EPYC).", "Our DFT code, r²SCAN single point with band energies (5 atoms, 243 k-points, bands at 4 k-points): 5 s on 4 vCPUs (AMD EPYC).", "Our DFT code, r²SCAN DFPT Γ-point phonons, permittivity and Born charges with their ground state (5 atoms, 196 k-points, further k-points of its own for the field's response): 46 s on 4 vCPUs (AMD EPYC).", "pydefect, finite-size charge corrections, 8 runs: 2 to 3 s each on 4 vCPUs (AMD EPYC), summing to 21 s.", "Its runs, timed or not, include those on the perfect crystal, and the semilocal search for the defect's structures."]}}